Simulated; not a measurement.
{"material": "amorphous La₀.₉Y₀.₁O₁.₅ on 4H-SiC", "family": "amorphous insulators on GaN and silicon carbide", "design": {"channel": "4H-SiC", "host": "La", "guest": "Y", "share": 0.1, "nitrogen": 0}, "what": "one periodic stack of partly crystallised La₀.₉Y₀.₁O₁.₅ and 4H-SiC(0001), with two interfaces", "formula": "La31Y3C120H24O63Si120", "method": "Quenched from the melt with the learned potential PET-MAD, and partly relaxed in r²SCAN with the channel's inner planes held. The barriers use this stack's line-up, HSE06 edges for the channel, and dielectric-dependent PBE0 edges for the vibrating glass. The channel is two mirrored halves, whose backs are capped with hydrogen and face each other across a gap.", "check_against_measurements": {"summary": "Barriers for holes were compared with 18 photoemission values from three groups, mostly of simple oxides on GaN. A change of insulator within one group's values was 0.63 eV off, against 1.03 eV for predicting no change, but among the metal oxides alone it was hardly better than predicting no change. Barriers for electrons failed the same check (1.6 eV off, no better than no change), and oxynitrides, the interface's own dipole and the other properties are unchecked.", "properties": {"barrier for holes": {"bar": "missed, with an error in a change of 0.63 eV, where 0.5 was allowed and predicting no change gives 1.03", "least_change_taken_as_resolved": "0.65 eV"}}, "failed": {"barrier for electrons": "an error in a change of 1.63 eV, against a bar of 0.50 and 1.60 for predicting no change"}}, "known_limit": "Against 12 measured cases on GaN and SiC, ten of this method's conduction edges were within about 0.8 eV, as often high as low. MgO's was about 3 eV too low, and that of an oxide of Al and Ti 1.5 eV too high. So a change in the barrier for electrons between insulators was no better than predicting none.", "caveats": ["By our own rule, a cell is partly crystallised if its cations' strongest Bragg peak is over half a perfect crystal's. Glassy ones have 0.15 to 0.4 of it, and some lie between.", "The hybrid's gaps of these glasses can miss those of real films by about 2 eV either way. Silica's is 9.9 eV against a measured 8.9 (Afanas'ev and Stesmans, 2000), and MgO's barriers on GaN are 2.3 eV for holes and 0.1 for electrons, against a measured 1.2 and 2.8 (Supardan and colleagues, 2019)."], "caution": "Some of these results are doubtful; see the notes after them.", "quench_ps": 14.1, "partly_crystallised": true, "strongest_bragg_peak_of_the_cations": 0.508, "barriers_ev": {"electrons": -0.757, "holes": 2.747}, "r2scan_gap_at_one_k_point_ev": 1.563, "largest_force_left_ev_angstrom": 0.394, "structure_from_learned_potential": {"lattice_angstrom": [[9.228, 5.328, 0.0], [-9.228, 5.328, 0.0], [0.0, 0.0, 46.321]], "sites_fractional": [["Si", 0.0074, 0.506, 0.5912], ["Si", 0.1681, 0.8373, 0.5924], ["Si", 0.9984, 0.0056, 0.5926], ["Si", 0.1627, 0.3352, 0.5898], ["Si", 0.3371, 0.6661, 0.5907], ["Si", 0.3304, 0.1695, 0.5916], ["Si", 0.4937, 0.4959, 0.5914], ["Si", 0.6676, 0.8383, 0.593], ["Si", 0.5004, 0.0022, 0.5925], ["Si", 0.6662, 0.3357, 0.5923], ["Si", 0.8339, 0.6681, 0.5941], ["Si", 0.835, 0.1761, 0.5917], ["C", 0.1714, 0.6725, 0.5779], ["C", 0.3339, 0.0031, 0.5787], ["C", 0.1646, 0.168, 0.5776], ["C", 0.3322, 0.4992, 0.5767], ["C", 0.5022, 0.8367, 0.5783], ["C", 0.4998, 0.3338, 0.578], ["C", 0.6658, 0.6676, 0.5801], ["C", 0.8324, 0.0049, 0.5788], ["C", 0.6653, 0.1693, 0.5784], ["C", 0.8352, 0.5031, 0.5793], ["C", 0.9987, 0.8356, 0.5795], ["C", 0.9991, 0.3377, 0.5768], ["Si", 0.1675, 0.6679, 0.5373], ["Si", 0.3334, 0.0004, 0.5377], ["Si", 0.1661, 0.1664, 0.5372], ["Si", 0.3333, 0.4998, 0.5367], ["Si", 0.5007, 0.8343, 0.5375], ["Si", 0.5, 0.3332, 0.5373], ["Si", 0.6668, 0.667, 0.5382], ["Si", 0.833, 0.0008, 0.5378], ["Si", 0.6662, 0.167, 0.5376], ["Si", 0.8335, 0.5007, 0.5379], ["Si", 0.9995, 0.8334, 0.5381], ["Si", 0.9995, 0.334, 0.5368], ["C", 0.1667, 0.5, 0.5238], ["C", 0.3333, 0.8333, 0.5238], ["C", 0.1667, 1.0, 0.5238], ["C", 0.3333, 0.3333, 0.5238], ["C", 0.5, 0.6667, 0.5238], ["C", 0.5, 0.1667, 0.5238], ["C", 0.6667, 0.5, 0.5238], ["C", 0.8333, 0.8333, 0.5238], ["C", 0.6667, 1.0, 0.5238], ["C", 0.8333, 0.3333, 0.5238], ["C", 0.0, 0.6667, 0.5238], ["C", 0.0, 0.1667, 0.5238], ["Si", 0.1667, 0.5, 0.4829], ["Si", 0.3333, 0.8333, 0.4829], ["Si", 0.1667, 1.0, 0.4829], ["Si", 0.3333, 0.3333, 0.4829], ["Si", 0.5, 0.6667, 0.4829], ["Si", 0.5, 0.1667, 0.4829], ["Si", 0.6667, 0.5, 0.4829], ["Si", 0.8333, 0.8333, 0.4829], ["Si", 0.6667, 1.0, 0.4829], ["Si", 0.8333, 0.3333, 0.4829], ["Si", 0.0, 0.6667, 0.4829], ["Si", 0.0, 0.1667, 0.4829], ["C", 0.1667, 0.6667, 0.4693], ["C", 0.3333, 0.0, 0.4693], ["C", 0.1667, 0.1667, 0.4693], ["C", 0.3333, 0.5, 0.4693], ["C", 0.5, 0.8333, 0.4693], ["C", 0.5, 0.3333, 0.4693], ["C", 0.6667, 0.6667, 0.4693], ["C", 0.8333, 0.0, 0.4693], ["C", 0.6667, 0.1667, 0.4693], ["C", 0.8333, 0.5, 0.4693], ["C", 0.0, 0.8333, 0.4693], ["C", 0.0, 0.3333, 0.4693], ["Si", 0.1667, 0.6667, 0.4285], ["Si", 0.3333, 0.0, 0.4285], ["Si", 0.1667, 0.1667, 0.4285], ["Si", 0.3333, 0.5, 0.4285], ["Si", 0.5, 0.8333, 0.4285], ["Si", 0.5, 0.3333, 0.4285], ["Si", 0.6667, 0.6667, 0.4285], ["Si", 0.8333, 0.0, 0.4285], ["Si", 0.6667, 0.1667, 0.4285], ["Si", 0.8333, 0.5, 0.4285], ["Si", 0.0, 0.8333, 0.4285], ["Si", 0.0, 0.3333, 0.4285], ["C", 1.0, 0.5, 0.4151], ["C", 0.1667, 0.8333, 0.4151], ["C", 0.0, 0.0, 0.4151], ["C", 0.1667, 0.3333, 0.4151], ["C", 0.3333, 0.6667, 0.4151], ["C", 0.3333, 0.1667, 0.4151], ["C", 0.5, 0.5, 0.4151], ["C", 0.6667, 0.8333, 0.4151], ["C", 0.5, 1.0, 0.4151], ["C", 0.6667, 0.3333, 0.4151], ["C", 0.8333, 0.6667, 0.4151], ["C", 0.8333, 0.1667, 0.4151], ["Si", 1.0, 0.5, 0.3742], ["Si", 0.1667, 0.8333, 0.3742], ["Si", 0.0, 0.0, 0.3742], ["Si", 0.1667, 0.3333, 0.3742], ["Si", 0.3333, 0.6667, 0.3742], ["Si", 0.3333, 0.1667, 0.3742], ["Si", 0.5, 0.5, 0.3742], ["Si", 0.6667, 0.8333, 0.3742], ["Si", 0.5, 1.0, 0.3742], ["Si", 0.6667, 0.3333, 0.3742], ["Si", 0.8333, 0.6667, 0.3742], ["Si", 0.8333, 0.1667, 0.3742], ["C", 0.1667, 0.6667, 0.3606], ["C", 0.3333, 0.0, 0.3606], ["C", 0.1667, 0.1667, 0.3606], ["C", 0.3333, 0.5, 0.3606], ["C", 0.5, 0.8333, 0.3606], ["C", 0.5, 0.3333, 0.3606], ["C", 0.6667, 0.6667, 0.3606], ["C", 0.8333, 0.0, 0.3606], ["C", 0.6667, 0.1667, 0.3606], ["C", 0.8333, 0.5, 0.3606], ["C", 0.0, 0.8333, 0.3606], ["C", 0.0, 0.3333, 0.3606], ["H", 0.1667, 0.6667, 0.3375], ["H", 0.3333, 0.0, 0.3375], ["H", 0.1667, 0.1667, 0.3375], ["H", 0.3333, 0.5, 0.3375], ["H", 0.5, 0.8333, 0.3375], ["H", 0.5, 0.3333, 0.3375], ["H", 0.6667, 0.6667, 0.3375], ["H", 0.8333, 0.0, 0.3375], ["H", 0.6667, 0.1667, 0.3375], ["H", 0.8333, 0.5, 0.3375], ["H", 0.0, 0.8333, 0.3375], ["H", 0.0, 0.3333, 0.3375], ["Si", 0.9967, 0.4992, 0.9992], ["Si", 0.1695, 0.8338, 0.9983], ["Si", 0.0006, 0.0058, 0.0001], ["Si", 0.1641, 0.3362, 0.9988], ["Si", 0.3419, 0.6704, 0.0001], ["Si", 0.3336, 0.1664, 0.9988], ["Si", 0.5053, 0.5045, 0.9991], ["Si", 0.6723, 0.8417, 0.0018], ["Si", 0.501, 0.9976, 0.0013], ["Si", 0.6625, 0.3283, 0.0011], ["Si", 0.8358, 0.6738, 0.9988], ["Si", 0.8312, 0.1687, 0.0023], ["C", 0.1685, 0.6664, 0.0121], ["C", 0.333, 0.0001, 0.0131], ["C", 0.1689, 0.1709, 0.0127], ["C", 0.3353, 0.5003, 0.0127], ["C", 0.5026, 0.8341, 0.0151], ["C", 0.4986, 0.3343, 0.0132], ["C", 0.6695, 0.6707, 0.0134], ["C", 0.8372, 0.005, 0.0152], ["C", 0.6641, 0.1657, 0.0153], ["C", 0.8314, 0.502, 0.0125], ["C", 0.0035, 0.8372, 0.0125], ["C", 0.0003, 0.3367, 0.0139], ["Si", 0.167, 0.6667, 0.0537], ["Si", 0.3327, 0.9999, 0.054], ["Si", 0.1673, 0.1676, 0.0538], ["Si", 0.3336, 0.4997, 0.0539], ["Si", 0.5002, 0.8332, 0.055], ["Si", 0.4992, 0.3333, 0.0541], ["Si", 0.6672, 0.667, 0.0542], ["Si", 0.8342, 0.0008, 0.0551], ["Si", 0.666, 0.1664, 0.0551], ["Si", 0.8331, 0.5006, 0.0539], ["Si", 0.0007, 0.834, 0.0538], ["Si", 0.0006, 0.3344, 0.0544], ["C", 0.1667, 0.5, 0.0678], ["C", 0.3333, 0.8333, 0.0678], ["C", 0.1667, 1.0, 0.0678], ["C", 0.3333, 0.3333, 0.0678], ["C", 0.5, 0.6667, 0.0678], ["C", 0.5, 0.1667, 0.0678], ["C", 0.6667, 0.5, 0.0678], ["C", 0.8333, 0.8333, 0.0678], ["C", 0.6667, 1.0, 0.0678], ["C", 0.8333, 0.3333, 0.0678], ["C", 0.0, 0.6667, 0.0678], ["C", 0.0, 0.1667, 0.0678], ["Si", 0.1667, 0.5, 0.1087], ["Si", 0.3333, 0.8333, 0.1087], ["Si", 0.1667, 1.0, 0.1087], ["Si", 0.3333, 0.3333, 0.1087], ["Si", 0.5, 0.6667, 0.1087], ["Si", 0.5, 0.1667, 0.1087], ["Si", 0.6667, 0.5, 0.1087], ["Si", 0.8333, 0.8333, 0.1087], ["Si", 0.6667, 1.0, 0.1087], ["Si", 0.8333, 0.3333, 0.1087], ["Si", 0.0, 0.6667, 0.1087], ["Si", 0.0, 0.1667, 0.1087], ["C", 0.1667, 0.6667, 0.1223], ["C", 0.3333, 0.0, 0.1223], ["C", 0.1667, 0.1667, 0.1223], ["C", 0.3333, 0.5, 0.1223], ["C", 0.5, 0.8333, 0.1223], ["C", 0.5, 0.3333, 0.1223], ["C", 0.6667, 0.6667, 0.1223], ["C", 0.8333, 0.0, 0.1223], ["C", 0.6667, 0.1667, 0.1223], ["C", 0.8333, 0.5, 0.1223], ["C", 0.0, 0.8333, 0.1223], ["C", 0.0, 0.3333, 0.1223], ["Si", 0.1667, 0.6667, 0.1631], ["Si", 0.3333, 0.0, 0.1631], ["Si", 0.1667, 0.1667, 0.1631], ["Si", 0.3333, 0.5, 0.1631], ["Si", 0.5, 0.8333, 0.1631], ["Si", 0.5, 0.3333, 0.1631], ["Si", 0.6667, 0.6667, 0.1631], ["Si", 0.8333, 0.0, 0.1631], ["Si", 0.6667, 0.1667, 0.1631], ["Si", 0.8333, 0.5, 0.1631], ["Si", 0.0, 0.8333, 0.1631], ["Si", 0.0, 0.3333, 0.1631], ["C", 1.0, 0.5, 0.1765], ["C", 0.1667, 0.8333, 0.1765], ["C", 0.0, 0.0, 0.1765], ["C", 0.1667, 0.3333, 0.1765], ["C", 0.3333, 0.6667, 0.1765], ["C", 0.3333, 0.1667, 0.1765], ["C", 0.5, 0.5, 0.1765], ["C", 0.6667, 0.8333, 0.1765], ["C", 0.5, 1.0, 0.1765], ["C", 0.6667, 0.3333, 0.1765], ["C", 0.8333, 0.6667, 0.1765], ["C", 0.8333, 0.1667, 0.1765], ["Si", 1.0, 0.5, 0.2174], ["Si", 0.1667, 0.8333, 0.2174], ["Si", 0.0, 0.0, 0.2174], ["Si", 0.1667, 0.3333, 0.2174], ["Si", 0.3333, 0.6667, 0.2174], ["Si", 0.3333, 0.1667, 0.2174], ["Si", 0.5, 0.5, 0.2174], ["Si", 0.6667, 0.8333, 0.2174], ["Si", 0.5, 1.0, 0.2174], ["Si", 0.6667, 0.3333, 0.2174], ["Si", 0.8333, 0.6667, 0.2174], ["Si", 0.8333, 0.1667, 0.2174], ["C", 0.1667, 0.6667, 0.231], ["C", 0.3333, 0.0, 0.231], ["C", 0.1667, 0.1667, 0.231], ["C", 0.3333, 0.5, 0.231], ["C", 0.5, 0.8333, 0.231], ["C", 0.5, 0.3333, 0.231], ["C", 0.6667, 0.6667, 0.231], ["C", 0.8333, 0.0, 0.231], ["C", 0.6667, 0.1667, 0.231], ["C", 0.8333, 0.5, 0.231], ["C", 0.0, 0.8333, 0.231], ["C", 0.0, 0.3333, 0.231], ["H", 0.1667, 0.6667, 0.2541], ["H", 0.3333, 0.0, 0.2541], ["H", 0.1667, 0.1667, 0.2541], ["H", 0.3333, 0.5, 0.2541], ["H", 0.5, 0.8333, 0.2541], ["H", 0.5, 0.3333, 0.2541], ["H", 0.6667, 0.6667, 0.2541], ["H", 0.8333, 0.0, 0.2541], ["H", 0.6667, 0.1667, 0.2541], ["H", 0.8333, 0.5, 0.2541], ["H", 0.0, 0.8333, 0.2541], ["H", 0.0, 0.3333, 0.2541], ["La", 0.6013, 0.6539, 0.7986], ["O", 0.9865, 0.4968, 0.9634], ["La", 0.9158, 0.1438, 0.9303], ["O", 0.1702, 0.8264, 0.9625], ["O", 0.0264, 0.5178, 0.6262], ["O", 0.418, 0.6423, 0.6854], ["La", 0.1153, 0.3356, 0.7987], ["O", 0.5159, 0.4001, 0.6851], ["O", 0.905, 0.0492, 0.7011], ["O", 0.7522, 0.2375, 0.9092], ["O", 0.5874, 0.6575, 0.7462], ["O", 0.2321, 0.0844, 0.6828], ["O", 0.0176, 0.9251, 0.8494], ["O", 0.8597, 0.4831, 0.7382], ["O", 0.8051, 0.899, 0.8001], ["La", 0.7373, 0.0472, 0.662], ["O", 0.2559, 0.7131, 0.8442], ["O", 0.2252, 0.1884, 0.8157], ["O", 0.8345, 0.666, 0.6305], ["O", 0.6654, 0.3376, 0.6281], ["La", 0.4965, 0.0229, 0.7342], ["O", 0.5177, 0.5144, 0.9635], ["O", 0.7918, 0.7062, 0.6992], ["O", 0.9972, 0.0159, 0.9648], ["O", 0.7068, 0.0182, 0.7471], ["La", 0.3956, 0.6065, 0.8592], ["O", 0.4775, 0.1852, 0.8456], ["La", 0.0398, 0.8935, 0.9298], ["O", 0.1344, 0.1481, 0.9073], ["O", 0.3454, 0.538, 0.8046], ["La", 0.3326, 0.3452, 0.9321], ["O", 0.1547, 0.3389, 0.9632], ["Y", 0.2941, 0.7363, 0.7942], ["O", 0.6467, 0.4582, 0.7858], ["O", 0.8409, 0.6854, 0.963], ["O", 0.8932, 0.4933, 0.8416], ["La", 0.4588, 0.952, 0.853], ["La", 0.7754, 0.4843, 0.9341], ["La", 0.0261, 0.8824, 0.661], ["O", 0.5341, 0.8279, 0.8844], ["O", 0.6305, 0.6577, 0.8501], ["Y", 0.8003, 0.869, 0.7309], ["O", 0.9933, 0.0104, 0.6278], ["O", 0.5433, 0.3423, 0.9068], ["O", 0.6709, 0.8445, 0.6289], ["O", 0.521, 0.8226, 0.8173], ["O", 0.6485, 0.3094, 0.9661], ["O", 0.4735, 0.0205, 0.7902], ["La", 0.1805, 0.6294, 0.9341], ["O", 0.1756, 0.3531, 0.7126], ["O", 0.8374, 0.1966, 0.6268], ["La", 0.6363, 0.4677, 0.7285], ["O", 0.1717, 0.8428, 0.628], ["O", 0.2696, 0.9477, 0.8877], ["La", 0.4795, 0.1742, 0.6603], ["O", 0.7775, 0.2583, 0.6906], ["La", 0.1884, 0.1465, 0.7266], ["La", 0.0642, 0.7079, 0.7323], ["O", 0.9926, 0.6536, 0.9071], ["La", 0.2695, 0.3339, 0.66], ["Y", 0.6979, 0.0375, 0.7962], ["La", 0.5792, 0.7324, 0.9309], ["La", 0.5022, 0.118, 0.9316], ["La", 0.0527, 0.723, 0.8583], ["O", 0.7174, 0.0974, 0.8451], ["La", 0.8877, 0.4948, 0.7908], ["O", 0.362, 0.6779, 0.9648], ["O", 0.3503, 0.6571, 0.6253], ["La", 0.3438, 0.583, 0.7301], ["O", 0.6838, 0.8619, 0.9672], ["O", 0.0796, 0.6885, 0.6848], ["O", 0.0149, 0.8959, 0.7444], ["O", 0.8215, 0.8962, 0.9092], ["O", 0.1507, 0.3348, 0.6245], ["O", 0.5016, 0.0021, 0.6282], ["La", 0.6152, 0.6436, 0.6594], ["O", 0.5001, 0.9869, 0.9666], ["La", 0.2415, 0.1264, 0.8658], ["La", 0.8695, 0.4687, 0.659], ["O", 0.3231, 0.5397, 0.9069], ["La", 0.7732, 0.9002, 0.8603], ["La", 0.0403, 0.9556, 0.796], ["La", 0.9162, 0.2577, 0.7303], ["O", 0.4939, 0.9818, 0.6865], ["O", 0.8651, 0.2685, 0.7874], ["O", 0.4758, 0.4771, 0.6266], ["O", 0.8224, 0.1719, 0.9678], ["O", 0.0551, 0.1681, 0.7649], ["O", 0.3369, 0.1635, 0.963], ["La", 0.4511, 0.2278, 0.7962], ["O", 0.3179, 0.7879, 0.7443], ["O", 0.0861, 0.7541, 0.7982], ["La", 0.3121, 0.7742, 0.6589], ["O", 0.1276, 0.5276, 0.7692], ["La", 0.7124, 0.3076, 0.866], ["O", 0.3247, 0.1753, 0.6268], ["O", 0.4304, 0.2114, 0.7444]]}, "structure_after_r2scan": {"lattice_angstrom": [[9.228, 5.328, 0.0], [-9.228, 5.328, 0.0], [0.0, 0.0, 46.321]], "sites_fractional": [["Si", 0.0062, 0.5027, 0.5897], ["Si", 0.1701, 0.8345, 0.5912], ["Si", 0.9955, 0.0017, 0.5928], ["Si", 0.159, 0.3288, 0.5896], ["Si", 0.3322, 0.6595, 0.5908], ["Si", 0.3285, 0.1671, 0.5922], ["Si", 0.4969, 0.4971, 0.5907], ["Si", 0.6647, 0.8337, 0.5933], ["Si", 0.499, 0.0001, 0.5917], ["Si", 0.6653, 0.3339, 0.5918], ["Si", 0.8355, 0.6659, 0.5932], ["Si", 0.833, 0.1744, 0.5913], ["C", 0.1704, 0.6695, 0.5771], ["C", 0.3337, 0.0025, 0.5783], ["C", 0.1626, 0.1635, 0.5778], ["C", 0.3306, 0.4947, 0.577], ["C", 0.4989, 0.8318, 0.5788], ["C", 0.4983, 0.3319, 0.5782], ["C", 0.6674, 0.6671, 0.5796], ["C", 0.8299, 0.0021, 0.5792], ["C", 0.6642, 0.1674, 0.578], ["C", 0.8341, 0.5005, 0.5787], ["C", 0.9997, 0.8341, 0.5795], ["C", 0.9979, 0.3342, 0.5762], ["Si", 0.1677, 0.6675, 0.5369], ["Si", 0.3335, 0.0008, 0.5375], ["Si", 0.1659, 0.1655, 0.5373], ["Si", 0.3328, 0.4989, 0.5368], ["Si", 0.5001, 0.8332, 0.5377], ["Si", 0.4994, 0.3325, 0.5374], ["Si", 0.6672, 0.667, 0.5379], ["Si", 0.8325, 0.0003, 0.5379], ["Si", 0.6661, 0.1667, 0.5374], ["Si", 0.8332, 0.5001, 0.5376], ["Si", 0.9998, 0.8334, 0.5379], ["Si", 0.9993, 0.3332, 0.5365], ["C", 0.1667, 0.5, 0.5238], ["C", 0.3333, 0.8333, 0.5238], ["C", 0.1667, 1.0, 0.5238], ["C", 0.3333, 0.3333, 0.5238], ["C", 0.5, 0.6667, 0.5238], ["C", 0.5, 0.1667, 0.5238], ["C", 0.6667, 0.5, 0.5238], ["C", 0.8333, 0.8333, 0.5238], ["C", 0.6667, 1.0, 0.5238], ["C", 0.8333, 0.3333, 0.5238], ["C", 0.0, 0.6667, 0.5238], ["C", 0.0, 0.1667, 0.5238], ["Si", 0.1667, 0.5, 0.4829], ["Si", 0.3333, 0.8333, 0.4829], ["Si", 0.1667, 1.0, 0.4829], ["Si", 0.3333, 0.3333, 0.4829], ["Si", 0.5, 0.6667, 0.4829], ["Si", 0.5, 0.1667, 0.4829], ["Si", 0.6667, 0.5, 0.4829], ["Si", 0.8333, 0.8333, 0.4829], ["Si", 0.6667, 1.0, 0.4829], ["Si", 0.8333, 0.3333, 0.4829], ["Si", 0.0, 0.6667, 0.4829], ["Si", 0.0, 0.1667, 0.4829], ["C", 0.1667, 0.6667, 0.4693], ["C", 0.3333, 0.0, 0.4693], ["C", 0.1667, 0.1667, 0.4693], ["C", 0.3333, 0.5, 0.4693], ["C", 0.5, 0.8333, 0.4693], ["C", 0.5, 0.3333, 0.4693], ["C", 0.6667, 0.6667, 0.4693], ["C", 0.8333, 0.0, 0.4693], ["C", 0.6667, 0.1667, 0.4693], ["C", 0.8333, 0.5, 0.4693], ["C", 0.0, 0.8333, 0.4693], ["C", 0.0, 0.3333, 0.4693], ["Si", 0.1667, 0.6667, 0.4285], ["Si", 0.3333, 0.0, 0.4285], ["Si", 0.1667, 0.1667, 0.4285], ["Si", 0.3333, 0.5, 0.4285], ["Si", 0.5, 0.8333, 0.4285], ["Si", 0.5, 0.3333, 0.4285], ["Si", 0.6667, 0.6667, 0.4285], ["Si", 0.8333, 0.0, 0.4285], ["Si", 0.6667, 0.1667, 0.4285], ["Si", 0.8333, 0.5, 0.4285], ["Si", 0.0, 0.8333, 0.4285], ["Si", 0.0, 0.3333, 0.4285], ["C", 1.0, 0.5, 0.4151], ["C", 0.1667, 0.8333, 0.4151], ["C", 0.0, 0.0, 0.4151], ["C", 0.1667, 0.3333, 0.4151], ["C", 0.3333, 0.6667, 0.4151], ["C", 0.3333, 0.1667, 0.4151], ["C", 0.5, 0.5, 0.4151], ["C", 0.6667, 0.8333, 0.4151], ["C", 0.5, 1.0, 0.4151], ["C", 0.6667, 0.3333, 0.4151], ["C", 0.8333, 0.6667, 0.4151], ["C", 0.8333, 0.1667, 0.4151], ["Si", 1.0, 0.5, 0.3742], ["Si", 0.1667, 0.8333, 0.3742], ["Si", 0.0, 0.0, 0.3742], ["Si", 0.1667, 0.3333, 0.3742], ["Si", 0.3333, 0.6667, 0.3742], ["Si", 0.3333, 0.1667, 0.3742], ["Si", 0.5, 0.5, 0.3742], ["Si", 0.6667, 0.8333, 0.3742], ["Si", 0.5, 1.0, 0.3742], ["Si", 0.6667, 0.3333, 0.3742], ["Si", 0.8333, 0.6667, 0.3742], ["Si", 0.8333, 0.1667, 0.3742], ["C", 0.1667, 0.6667, 0.3606], ["C", 0.3333, 0.0, 0.3606], ["C", 0.1667, 0.1667, 0.3606], ["C", 0.3333, 0.5, 0.3606], ["C", 0.5, 0.8333, 0.3606], ["C", 0.5, 0.3333, 0.3606], ["C", 0.6667, 0.6667, 0.3606], ["C", 0.8333, 0.0, 0.3606], ["C", 0.6667, 0.1667, 0.3606], ["C", 0.8333, 0.5, 0.3606], ["C", 0.0, 0.8333, 0.3606], ["C", 0.0, 0.3333, 0.3606], ["H", 0.1667, 0.6667, 0.3375], ["H", 0.3333, 0.0, 0.3375], ["H", 0.1667, 0.1667, 0.3375], ["H", 0.3333, 0.5, 0.3375], ["H", 0.5, 0.8333, 0.3375], ["H", 0.5, 0.3333, 0.3375], ["H", 0.6667, 0.6667, 0.3375], ["H", 0.8333, 0.0, 0.3375], ["H", 0.6667, 0.1667, 0.3375], ["H", 0.8333, 0.5, 0.3375], ["H", 0.0, 0.8333, 0.3375], ["H", 0.0, 0.3333, 0.3375], ["Si", 0.9934, 0.4962, 0.9998], ["Si", 0.1695, 0.8306, 0.9986], ["Si", 0.0009, 0.0036, 0.0002], ["Si", 0.1621, 0.3358, 0.9993], ["Si", 0.3421, 0.6691, 0.0004], ["Si", 0.3326, 0.1628, 0.9991], ["Si", 0.5024, 0.5006, 0.9992], ["Si", 0.6723, 0.8423, 0.001], ["Si", 0.5003, 0.9967, 0.0013], ["Si", 0.6614, 0.3269, 0.0009], ["Si", 0.8336, 0.6696, 0.9985], ["Si", 0.8312, 0.1688, 0.0024], ["C", 0.1677, 0.6636, 0.0121], ["C", 0.3323, 0.9976, 0.0133], ["C", 0.1682, 0.1697, 0.0125], ["C", 0.3343, 0.4988, 0.0129], ["C", 0.5029, 0.8337, 0.0148], ["C", 0.4977, 0.332, 0.0131], ["C", 0.6681, 0.6696, 0.0125], ["C", 0.8371, 0.0041, 0.0148], ["C", 0.6637, 0.1648, 0.0151], ["C", 0.8294, 0.4999, 0.0128], ["C", 0.0022, 0.8342, 0.0121], ["C", 0.9989, 0.3353, 0.0143], ["Si", 0.1669, 0.6659, 0.0538], ["Si", 0.3327, 0.9994, 0.0541], ["Si", 0.1672, 0.1675, 0.0539], ["Si", 0.3335, 0.4994, 0.054], ["Si", 0.5005, 0.8332, 0.0549], ["Si", 0.4991, 0.333, 0.0541], ["Si", 0.6669, 0.6669, 0.0539], ["Si", 0.8341, 0.0006, 0.0549], ["Si", 0.6658, 0.1662, 0.055], ["Si", 0.8324, 0.5001, 0.054], ["Si", 0.0004, 0.8333, 0.0537], ["Si", 0.0002, 0.334, 0.0547], ["C", 0.1667, 0.5, 0.0678], ["C", 0.3333, 0.8333, 0.0678], ["C", 0.1667, 1.0, 0.0678], ["C", 0.3333, 0.3333, 0.0678], ["C", 0.5, 0.6667, 0.0678], ["C", 0.5, 0.1667, 0.0678], ["C", 0.6667, 0.5, 0.0678], ["C", 0.8333, 0.8333, 0.0678], ["C", 0.6667, 1.0, 0.0678], ["C", 0.8333, 0.3333, 0.0678], ["C", 0.0, 0.6667, 0.0678], ["C", 0.0, 0.1667, 0.0678], ["Si", 0.1667, 0.5, 0.1087], ["Si", 0.3333, 0.8333, 0.1087], ["Si", 0.1667, 1.0, 0.1087], ["Si", 0.3333, 0.3333, 0.1087], ["Si", 0.5, 0.6667, 0.1087], ["Si", 0.5, 0.1667, 0.1087], ["Si", 0.6667, 0.5, 0.1087], ["Si", 0.8333, 0.8333, 0.1087], ["Si", 0.6667, 1.0, 0.1087], ["Si", 0.8333, 0.3333, 0.1087], ["Si", 0.0, 0.6667, 0.1087], ["Si", 0.0, 0.1667, 0.1087], ["C", 0.1667, 0.6667, 0.1223], ["C", 0.3333, 0.0, 0.1223], ["C", 0.1667, 0.1667, 0.1223], ["C", 0.3333, 0.5, 0.1223], ["C", 0.5, 0.8333, 0.1223], ["C", 0.5, 0.3333, 0.1223], ["C", 0.6667, 0.6667, 0.1223], ["C", 0.8333, 0.0, 0.1223], ["C", 0.6667, 0.1667, 0.1223], ["C", 0.8333, 0.5, 0.1223], ["C", 0.0, 0.8333, 0.1223], ["C", 0.0, 0.3333, 0.1223], ["Si", 0.1667, 0.6667, 0.1631], ["Si", 0.3333, 0.0, 0.1631], ["Si", 0.1667, 0.1667, 0.1631], ["Si", 0.3333, 0.5, 0.1631], ["Si", 0.5, 0.8333, 0.1631], ["Si", 0.5, 0.3333, 0.1631], ["Si", 0.6667, 0.6667, 0.1631], ["Si", 0.8333, 0.0, 0.1631], ["Si", 0.6667, 0.1667, 0.1631], ["Si", 0.8333, 0.5, 0.1631], ["Si", 0.0, 0.8333, 0.1631], ["Si", 0.0, 0.3333, 0.1631], ["C", 1.0, 0.5, 0.1765], ["C", 0.1667, 0.8333, 0.1765], ["C", 0.0, 0.0, 0.1765], ["C", 0.1667, 0.3333, 0.1765], ["C", 0.3333, 0.6667, 0.1765], ["C", 0.3333, 0.1667, 0.1765], ["C", 0.5, 0.5, 0.1765], ["C", 0.6667, 0.8333, 0.1765], ["C", 0.5, 1.0, 0.1765], ["C", 0.6667, 0.3333, 0.1765], ["C", 0.8333, 0.6667, 0.1765], ["C", 0.8333, 0.1667, 0.1765], ["Si", 1.0, 0.5, 0.2174], ["Si", 0.1667, 0.8333, 0.2174], ["Si", 0.0, 0.0, 0.2174], ["Si", 0.1667, 0.3333, 0.2174], ["Si", 0.3333, 0.6667, 0.2174], ["Si", 0.3333, 0.1667, 0.2174], ["Si", 0.5, 0.5, 0.2174], ["Si", 0.6667, 0.8333, 0.2174], ["Si", 0.5, 1.0, 0.2174], ["Si", 0.6667, 0.3333, 0.2174], ["Si", 0.8333, 0.6667, 0.2174], ["Si", 0.8333, 0.1667, 0.2174], ["C", 0.1667, 0.6667, 0.231], ["C", 0.3333, 0.0, 0.231], ["C", 0.1667, 0.1667, 0.231], ["C", 0.3333, 0.5, 0.231], ["C", 0.5, 0.8333, 0.231], ["C", 0.5, 0.3333, 0.231], ["C", 0.6667, 0.6667, 0.231], ["C", 0.8333, 0.0, 0.231], ["C", 0.6667, 0.1667, 0.231], ["C", 0.8333, 0.5, 0.231], ["C", 0.0, 0.8333, 0.231], ["C", 0.0, 0.3333, 0.231], ["H", 0.1667, 0.6667, 0.2541], ["H", 0.3333, 0.0, 0.2541], ["H", 0.1667, 0.1667, 0.2541], ["H", 0.3333, 0.5, 0.2541], ["H", 0.5, 0.8333, 0.2541], ["H", 0.5, 0.3333, 0.2541], ["H", 0.6667, 0.6667, 0.2541], ["H", 0.8333, 0.0, 0.2541], ["H", 0.6667, 0.1667, 0.2541], ["H", 0.8333, 0.5, 0.2541], ["H", 0.0, 0.8333, 0.2541], ["H", 0.0, 0.3333, 0.2541], ["La", 0.6206, 0.6342, 0.7985], ["O", 0.9767, 0.4913, 0.964], ["La", 0.8948, 0.1091, 0.9326], ["O", 0.1714, 0.819, 0.9628], ["O", 0.0285, 0.5123, 0.6244], ["O", 0.4299, 0.6338, 0.6836], ["La", 0.1405, 0.3194, 0.8011], ["O", 0.5294, 0.3955, 0.6856], ["O", 0.9343, 0.039, 0.7019], ["O", 0.7546, 0.2306, 0.9079], ["O", 0.5984, 0.6365, 0.7458], ["O", 0.2526, 0.0029, 0.69], ["O", 0.0311, 0.9021, 0.8491], ["O", 0.8944, 0.4815, 0.738], ["O", 0.819, 0.8797, 0.7882], ["La", 0.7689, 0.0434, 0.6611], ["O", 0.2821, 0.7061, 0.842], ["O", 0.2436, 0.1558, 0.8176], ["O", 0.8414, 0.664, 0.6297], ["O", 0.6646, 0.338, 0.6276], ["La", 0.5046, 0.0158, 0.7307], ["O", 0.5092, 0.5035, 0.9631], ["O", 0.8213, 0.6965, 0.7014], ["O", 0.0006, 0.012, 0.9647], ["O", 0.7184, 0.0115, 0.7445], ["La", 0.4158, 0.5891, 0.8596], ["O", 0.512, 0.1728, 0.8443], ["La", 0.0424, 0.8783, 0.931], ["O", 0.1258, 0.1252, 0.905], ["O", 0.3803, 0.4735, 0.8128], ["La", 0.3131, 0.3234, 0.9333], ["O", 0.1501, 0.3439, 0.9636], ["Y", 0.3128, 0.7469, 0.7917], ["O", 0.6786, 0.4471, 0.7852], ["O", 0.8361, 0.6735, 0.9623], ["O", 0.9343, 0.4792, 0.8405], ["La", 0.4827, 0.9359, 0.8528], ["La", 0.7781, 0.4747, 0.9332], ["La", 0.0448, 0.8775, 0.6584], ["O", 0.5556, 0.8162, 0.8839], ["O", 0.6563, 0.6506, 0.8499], ["Y", 0.8185, 0.8625, 0.7335], ["O", 0.9832, 0.9995, 0.6284], ["O", 0.4938, 0.3058, 0.9053], ["O", 0.6644, 0.8323, 0.6294], ["O", 0.5332, 0.7993, 0.8118], ["O", 0.6478, 0.3097, 0.9655], ["O", 0.4856, 0.0079, 0.7884], ["La", 0.1748, 0.6022, 0.9362], ["O", 0.1878, 0.3536, 0.7098], ["O", 0.8344, 0.1988, 0.6265], ["La", 0.6602, 0.458, 0.7283], ["O", 0.1817, 0.8382, 0.6267], ["O", 0.2974, 0.9376, 0.8861], ["La", 0.4846, 0.1707, 0.6589], ["O", 0.8046, 0.2531, 0.6908], ["La", 0.204, 0.139, 0.7224], ["La", 0.0771, 0.7169, 0.7252], ["O", 0.0, 0.642, 0.9068], ["La", 0.2892, 0.3935, 0.6573], ["Y", 0.711, 0.0165, 0.793], ["La", 0.5744, 0.7132, 0.933], ["La", 0.498, 0.1117, 0.9313], ["La", 0.0778, 0.7119, 0.8586], ["O", 0.7492, 0.0722, 0.8428], ["La", 0.9217, 0.4866, 0.7891], ["O", 0.3659, 0.6761, 0.965], ["O", 0.3333, 0.6365, 0.6256], ["La", 0.3616, 0.577, 0.7291], ["O", 0.6887, 0.8685, 0.966], ["O", 0.09, 0.667, 0.6803], ["O", 0.0386, 0.8971, 0.7446], ["O", 0.8206, 0.8611, 0.9112], ["O", 0.1374, 0.3155, 0.6243], ["O", 0.4987, 0.0006, 0.6273], ["La", 0.6468, 0.6401, 0.6598], ["O", 0.4997, 0.9854, 0.9664], ["La", 0.2761, 0.1241, 0.8677], ["La", 0.878, 0.4516, 0.6573], ["O", 0.3227, 0.5267, 0.9065], ["La", 0.8, 0.8828, 0.8632], ["La", 0.0596, 0.9433, 0.7954], ["La", 0.935, 0.2503, 0.7295], ["O", 0.5345, 0.9805, 0.6846], ["O", 0.8835, 0.2529, 0.7863], ["O", 0.4906, 0.4902, 0.6263], ["O", 0.8254, 0.1777, 0.9678], ["O", 0.103, 0.1731, 0.7649], ["O", 0.3336, 0.1537, 0.9633], ["La", 0.4699, 0.2219, 0.7957], ["O", 0.3262, 0.7785, 0.7412], ["O", 0.1056, 0.7477, 0.7979], ["La", 0.336, 0.7853, 0.6581], ["O", 0.1765, 0.521, 0.7747], ["La", 0.7528, 0.2823, 0.8614], ["O", 0.3219, 0.1719, 0.6281], ["O", 0.4485, 0.2103, 0.7442]]}, "definitions": "The barrier for holes is the channel's valence edge less the insulator's, and that for electrons is the insulator's conduction edge less the channel's. By our own rule, the glass's valence edge passes over one filled level for every 20 anions, which in oxides usually puts it 0.2 to 0.7 eV under the highest, and with nitrogen can put it further. Its conduction edge passes over up to as many empty levels that are spread over fewer than ten atoms.", "notes_on_the_results": {"caveats": ["Half or more of this design's stacks partly crystallised, so its mean barriers aren't those of a wholly amorphous insulator."]}, "run_times": ["r²SCAN and HSE06 on the channel's crystal (8 atoms): 8 s on 16 vCPUs (Intel Xeon).", "melt, quench and vibrations of the glass with PET-MAD, 6 runs (95 atoms): 1,788 to 1,852 s each on 4 vCPUs (AMD EPYC).", "r²SCAN relaxation of the glass in the DFT code, 6 runs (95 atoms): 297 to 774 s each on 16 vCPUs (AMD EPYC, Intel Xeon).", "levels of the glass in the DFT code, once with HSE06 and twice with dielectric-dependent PBE0, 6 runs (95 atoms): 332 to 578 s each on 16 vCPUs (AMD EPYC, Intel Xeon).", "melt and quench of the insulator on the channel with PET-MAD, 10 runs (265 atoms): 1,187 to 1,265 s each on 16 vCPUs (AMD EPYC).", "r²SCAN relaxation of the stack in the DFT code, 10 runs (361 atoms): 265 to 736 s each on 16 vCPUs (AMD EPYC, Intel Xeon)."]}